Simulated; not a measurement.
{"material": "amorphous Zr₀.₆Al₀.₄O₁.₁N₀.₄₇ on 4H-SiC", "family": "amorphous insulators on GaN and silicon carbide", "design": {"channel": "4H-SiC", "host": "Zr", "guest": "Al", "share": 0.4, "nitrogen": 0.3}, "what": "one cell of amorphous Zr₀.₆Al₀.₄O₁.₁N₀.₄₇", "formula": "Al17Zr26N21O46", "method": "Quenched from the melt with the learned potential PET-MAD, which also gave the vibrations, and relaxed with its cell in r²SCAN (our DFT code). The gap with vibrations is from one snapshot, so its difference from the gap at rest is noisy. A gap is at Γ. It passes over one filled level for every 20 anions, and up to as many empty ones that are spread over fewer than ten atoms. The optical permittivity is from r²SCAN in VASP.", "check_against_measurements": {"summary": "Barriers for holes were compared with 18 photoemission values from three groups, mostly of simple oxides on GaN. A change of insulator within one group's values was 0.63 eV off, against 1.03 eV for predicting no change, but among the metal oxides alone it was hardly better than predicting no change. Barriers for electrons failed the same check (1.6 eV off, no better than no change), and oxynitrides, the interface's own dipole and the other properties are unchecked.", "properties": {"barrier for holes": {"bar": "missed, with an error in a change of 0.63 eV, where 0.5 was allowed and predicting no change gives 1.03", "least_change_taken_as_resolved": "0.65 eV"}}, "failed": {"barrier for electrons": "an error in a change of 1.63 eV, against a bar of 0.50 and 1.60 for predicting no change"}}, "known_limit": "Against 12 measured cases on GaN and SiC, ten of this method's conduction edges were within about 0.8 eV, as often high as low. MgO's was about 3 eV too low, and that of an oxide of Al and Ti 1.5 eV too high. So a change in the barrier for electrons between insulators was no better than predicting none.", "caveats": ["By our own rule, a cell is partly crystallised if its cations' strongest Bragg peak is over half a perfect crystal's. Glassy ones have 0.15 to 0.4 of it, and some lie between.", "The hybrid's gaps of these glasses can miss those of real films by about 2 eV either way. Silica's is 9.9 eV against a measured 8.9 (Afanas'ev and Stesmans, 2000), and MgO's barriers on GaN are 2.3 eV for holes and 0.1 for electrons, against a measured 1.2 and 2.8 (Supardan and colleagues, 2019)."], "quench_ps": 13.8, "partly_crystallised": false, "density_g_cm3": 4.644, "optical_permittivity_zz": 4.942, "gap_ev": {"r2scan": 2.864, "hse06": 3.661, "dielectric_dependent_pbe0": 4.03, "dielectric_dependent_pbe0_with_vibrations": 4.011}, "cations": {"Al": {"anions_around": 4.529, "median_bond_angstrom": 1.854}, "Zr": {"anions_around": 6.115, "median_bond_angstrom": 2.168}}, "largest_force_left_ev_angstrom": 0.054, "structure_from_learned_potential": {"lattice_angstrom": [[11.142, 0.0, 0.0], [0.0, 11.142, 0.0], [0.0, 0.0, 11.142]], "sites_fractional": [["Al", 0.36, 0.2279, 0.8246], ["O", 0.8079, 0.1339, 0.9266], ["O", 0.985, 0.5025, 0.679], ["Al", 0.7779, 0.4782, 0.919], ["N", 0.5248, 0.9788, 0.2094], ["N", 0.0799, 0.6358, 0.1148], ["N", 0.2336, 0.8561, 0.3948], ["Zr", 0.1257, 0.9939, 0.7864], ["O", 0.4284, 0.7145, 0.1674], ["O", 0.2494, 0.1385, 0.0286], ["O", 0.9151, 0.7014, 0.312], ["O", 0.5216, 0.5009, 0.0699], ["O", 0.8928, 0.2619, 0.6207], ["N", 0.0663, 0.9471, 0.9522], ["Zr", 0.3737, 0.8714, 0.2536], ["Al", 0.9691, 0.5274, 0.06], ["Zr", 0.0964, 0.7715, 0.2761], ["O", 0.653, 0.3847, 0.2977], ["Al", 0.657, 0.7348, 0.7953], ["Zr", 0.2182, 0.0488, 0.4125], ["O", 0.8169, 0.574, 0.0529], ["Al", 0.6844, 0.2447, 0.37], ["Zr", 0.0686, 0.3606, 0.7689], ["O", 0.7609, 0.8528, 0.788], ["Zr", 0.2699, 0.6201, 0.1341], ["O", 0.7669, 0.6068, 0.8073], ["O", 0.7191, 0.1479, 0.2425], ["N", 0.3567, 0.6973, 0.5759], ["O", 0.6389, 0.7402, 0.0692], ["Zr", 0.001, 0.1198, 0.574], ["Zr", 0.3658, 0.4591, 0.9354], ["O", 0.4197, 0.9541, 0.0035], ["N", 0.4346, 0.2818, 0.2107], ["O", 0.6706, 0.1378, 0.704], ["Al", 0.7495, 0.1698, 0.5745], ["Al", 0.6642, 0.0392, 0.1367], ["N", 0.057, 0.1332, 0.3978], ["Zr", 0.8606, 0.9533, 0.9107], ["O", 0.1418, 0.9807, 0.5846], ["N", 0.5808, 0.6787, 0.6617], ["N", 0.2427, 0.8394, 0.7811], ["Zr", 0.6302, 0.9553, 0.373], ["Al", 0.2838, 0.2925, 0.5771], ["N", 0.5157, 0.7956, 0.8603], ["N", 0.8438, 0.0398, 0.4977], ["Al", 0.8552, 0.3736, 0.5052], ["Zr", 0.6455, 0.217, 0.8725], ["Zr", 0.5859, 0.3379, 0.132], ["Zr", 0.6214, 0.5024, 0.6538], ["O", 0.4084, 0.2764, 0.6752], ["Al", 0.3156, 0.3871, 0.2423], ["N", 0.9445, 0.9992, 0.7291], ["O", 0.9765, 0.3897, 0.1393], ["Zr", 0.9276, 0.6104, 0.4676], ["Zr", 0.922, 0.255, 0.0099], ["Al", 0.9207, 0.6292, 0.7471], ["O", 0.9226, 0.7334, 0.6167], ["Zr", 0.0175, 0.2983, 0.2919], ["O", 0.6825, 0.9584, 0.9985], ["N", 0.2996, 0.5455, 0.3203], ["O", 0.5218, 0.5079, 0.4847], ["O", 0.6869, 0.3909, 0.8004], ["O", 0.4652, 0.3016, 0.929], ["N", 0.2818, 0.0421, 0.2413], ["O", 0.191, 0.3377, 0.3261], ["O", 0.4886, 0.8355, 0.4034], ["N", 0.7672, 0.9189, 0.2482], ["O", 0.6688, 0.8644, 0.5366], ["N", 0.2938, 0.6326, 0.9377], ["N", 0.9828, 0.1491, 0.1518], ["O", 0.6543, 0.6259, 0.2747], ["O", 0.9449, 0.4394, 0.9147], ["Zr", 0.8302, 0.8941, 0.6211], ["N", 0.7674, 0.5284, 0.5106], ["Zr", 0.8932, 0.055, 0.3024], ["Zr", 0.3943, 0.6803, 0.7703], ["Zr", 0.2007, 0.7909, 0.5606], ["O", 0.0131, 0.6887, 0.8543], ["O", 0.1367, 0.2572, 0.6309], ["O", 0.3349, 0.1606, 0.499], ["Zr", 0.1339, 0.0258, 0.113], ["O", 0.6971, 0.316, 0.5263], ["O", 0.4558, 0.9402, 0.6354], ["O", 0.269, 0.4457, 0.5344], ["O", 0.7433, 0.3412, 0.0092], ["O", 0.0234, 0.9305, 0.2548], ["O", 0.8847, 0.8232, 0.0328], ["O", 0.274, 0.4375, 0.0962], ["Al", 0.3728, 0.5617, 0.4743], ["Zr", 0.4001, 0.952, 0.8238], ["O", 0.2443, 0.3576, 0.8356], ["N", 0.2148, 0.821, 0.1386], ["Zr", 0.1344, 0.7635, 0.956], ["N", 0.9982, 0.4434, 0.4246], ["Al", 0.6514, 0.5173, 0.3884], ["O", 0.8513, 0.2624, 0.3762], ["Al", 0.5542, 0.8624, 0.0112], ["Al", 0.1629, 0.4839, 0.4146], ["Zr", 0.4032, 0.1206, 0.1212], ["Al", 0.5146, 0.7992, 0.5592], ["N", 0.6067, 0.1218, 0.4633], ["O", 0.03, 0.2203, 0.8687], ["O", 0.4584, 0.5104, 0.7796], ["O", 0.2726, 0.0972, 0.789], ["Al", 0.5596, 0.6326, 0.1498], ["O", 0.1155, 0.6558, 0.4604], ["O", 0.5889, 0.1637, 0.0535], ["Zr", 0.8011, 0.7483, 0.1642], ["Zr", 0.4945, 0.1187, 0.6076], ["O", 0.4894, 0.1141, 0.8151]]}, "structure_after_r2scan": {"lattice_angstrom": [[11.136, 0.17, -0.083], [0.17, 11.243, -0.156], [-0.083, -0.156, 11.032]], "sites_fractional": [["Al", 0.3636, 0.2293, 0.8205], ["O", 0.8085, 0.1307, 0.9282], ["O", 0.9816, 0.4973, 0.6796], ["Al", 0.7783, 0.4759, 0.9196], ["N", 0.5256, 0.9687, 0.1999], ["N", 0.0816, 0.6347, 0.1155], ["N", 0.2316, 0.8538, 0.3965], ["Zr", 0.1237, 0.0058, 0.7989], ["O", 0.426, 0.709, 0.1708], ["O", 0.2379, 0.1365, 0.0396], ["O", 0.9142, 0.7035, 0.3097], ["O", 0.5237, 0.4994, 0.0678], ["O", 0.8949, 0.2647, 0.6251], ["N", 0.0623, 0.947, 0.9567], ["Zr", 0.3715, 0.8677, 0.2548], ["Al", 0.973, 0.523, 0.0632], ["Zr", 0.0926, 0.7712, 0.2765], ["O", 0.6493, 0.3847, 0.2967], ["Al", 0.6582, 0.7379, 0.7957], ["Zr", 0.2188, 0.0469, 0.4198], ["O", 0.8196, 0.5724, 0.0544], ["Al", 0.6812, 0.2492, 0.373], ["Zr", 0.0669, 0.3576, 0.7671], ["O", 0.7617, 0.8524, 0.7856], ["Zr", 0.2693, 0.6162, 0.1339], ["O", 0.7674, 0.6058, 0.8076], ["O", 0.7151, 0.1484, 0.245], ["N", 0.3562, 0.6986, 0.5756], ["O", 0.6347, 0.7405, 0.0705], ["Zr", 0.0009, 0.1183, 0.5767], ["Zr", 0.3693, 0.4625, 0.9269], ["O", 0.4168, 0.9654, 0.9987], ["N", 0.4336, 0.281, 0.2101], ["O", 0.6752, 0.1375, 0.7038], ["Al", 0.7508, 0.1746, 0.5765], ["Al", 0.6633, 0.0405, 0.1365], ["N", 0.0571, 0.1321, 0.4], ["Zr", 0.8602, 0.95, 0.913], ["O", 0.1453, 0.9858, 0.5898], ["N", 0.5827, 0.6811, 0.6596], ["N", 0.244, 0.8445, 0.7837], ["Zr", 0.6304, 0.9555, 0.3717], ["Al", 0.2844, 0.2954, 0.575], ["N", 0.5159, 0.799, 0.8631], ["N", 0.8454, 0.0423, 0.5008], ["Al", 0.857, 0.3763, 0.509], ["Zr", 0.6466, 0.2181, 0.8714], ["Zr", 0.582, 0.3341, 0.1297], ["Zr", 0.624, 0.5035, 0.6533], ["O", 0.4105, 0.2769, 0.6738], ["Al", 0.3119, 0.3871, 0.2381], ["N", 0.9464, 0.9948, 0.7318], ["O", 0.9814, 0.3857, 0.1395], ["Zr", 0.9238, 0.6103, 0.4634], ["Zr", 0.9247, 0.2519, 0.0074], ["Al", 0.9192, 0.6277, 0.7466], ["O", 0.9174, 0.7293, 0.6174], ["Zr", 0.0167, 0.2957, 0.2951], ["O", 0.6848, 0.9548, 0.0002], ["N", 0.2949, 0.5426, 0.3191], ["O", 0.5224, 0.509, 0.4827], ["O", 0.6875, 0.3917, 0.8002], ["O", 0.4697, 0.3038, 0.9253], ["N", 0.2828, 0.0386, 0.2475], ["O", 0.1901, 0.3376, 0.3213], ["O", 0.489, 0.8382, 0.4017], ["N", 0.7669, 0.9216, 0.2487], ["O", 0.6709, 0.8643, 0.5328], ["N", 0.2956, 0.6341, 0.9347], ["N", 0.9768, 0.1473, 0.1544], ["O", 0.6556, 0.6256, 0.2748], ["O", 0.9447, 0.4329, 0.9153], ["Zr", 0.8312, 0.8947, 0.6216], ["N", 0.7687, 0.5284, 0.5081], ["Zr", 0.8893, 0.0578, 0.3038], ["Zr", 0.3969, 0.6848, 0.7713], ["Zr", 0.1996, 0.7925, 0.5634], ["O", 0.016, 0.6859, 0.8525], ["O", 0.1389, 0.2604, 0.6258], ["O", 0.3371, 0.1608, 0.4974], ["Zr", 0.1296, 0.023, 0.121], ["O", 0.6966, 0.3204, 0.5317], ["O", 0.4584, 0.9411, 0.6318], ["O", 0.2714, 0.4466, 0.5332], ["O", 0.745, 0.3404, 0.0099], ["O", 0.0193, 0.93, 0.2565], ["O", 0.8876, 0.8184, 0.032], ["O", 0.2778, 0.4376, 0.0888], ["Al", 0.3715, 0.5605, 0.4737], ["Zr", 0.402, 0.9554, 0.8188], ["O", 0.2453, 0.3574, 0.8333], ["N", 0.2123, 0.8187, 0.1392], ["Zr", 0.1362, 0.7646, 0.9531], ["N", 0.9991, 0.443, 0.4254], ["Al", 0.6505, 0.5192, 0.3862], ["O", 0.8501, 0.2643, 0.379], ["Al", 0.5513, 0.8695, 0.0194], ["Al", 0.1618, 0.4839, 0.4135], ["Zr", 0.3969, 0.1173, 0.1268], ["Al", 0.5183, 0.7999, 0.557], ["N", 0.6087, 0.1257, 0.4629], ["O", 0.0329, 0.2125, 0.862], ["O", 0.4604, 0.5128, 0.7732], ["O", 0.2749, 0.1018, 0.7916], ["Al", 0.561, 0.6318, 0.1477], ["O", 0.1123, 0.6567, 0.4613], ["O", 0.5869, 0.1618, 0.0517], ["Zr", 0.8003, 0.7486, 0.159], ["Zr", 0.496, 0.1179, 0.6056], ["O", 0.4931, 0.114, 0.8104]]}, "run_times": ["r²SCAN and HSE06 on the channel's crystal in our DFT code (8 atoms): 8 s on 16 vCPUs (Intel Xeon).", "melt, quench and vibrations of the glass with PET-MAD, 6 runs (110 atoms): 2,442 to 2,514 s each on 4 vCPUs (AMD EPYC).", "r²SCAN relaxation of the glass in our DFT code, 6 runs (110 atoms): 165 to 437 s each on 16 vCPUs (AMD EPYC).", "levels of the glass in our DFT code, once with HSE06 and twice with dielectric-dependent PBE0, 6 runs (110 atoms): 210 to 384 s each on 16 vCPUs (AMD EPYC, Intel Xeon).", "melt and quench of the insulator on the channel with PET-MAD, 10 runs (281 atoms): 1,113 to 1,869 s each on 16 vCPUs (AMD EPYC).", "r²SCAN relaxation of the stack in our DFT code, 10 runs (377 atoms): 162 to 458 s each on 16 vCPUs (Intel Xeon)."]}